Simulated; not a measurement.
{"material": "amorphous Be₂Pr₂O₅ on GaN", "family": "amorphous insulators on GaN and silicon carbide", "design": {"channel": "GaN", "host": "Pr", "guest": "Be", "share": 0.5, "nitrogen": 0}, "what": "one periodic stack of amorphous Be₂Pr₂O₅ and GaN(0001), with two interfaces", "formula": "Be26Ga120Pr26H18N120O74", "method": "Quenched from the melt with the learned potential PET-MAD, and partly relaxed in r²SCAN (our DFT code) with the channel's inner planes held. The barriers use this stack's line-up, HSE06 edges for the channel, and dielectric-dependent PBE0 edges for the vibrating glass. The channel is two mirrored halves, whose backs are capped with hydrogen and face each other across a gap.", "check_against_measurements": {"summary": "Barriers for holes were compared with 18 photoemission values from three groups, mostly of simple oxides on GaN. A change of insulator within one group's values was 0.63 eV off, against 1.03 eV for predicting no change, but among the metal oxides alone it was hardly better than predicting no change. Barriers for electrons failed the same check (1.6 eV off, no better than no change), and oxynitrides, the interface's own dipole and the other properties are unchecked.", "properties": {"barrier for holes": {"bar": "missed, with an error in a change of 0.63 eV, where 0.5 was allowed and predicting no change gives 1.03", "least_change_taken_as_resolved": "0.65 eV"}}, "failed": {"barrier for electrons": "an error in a change of 1.63 eV, against a bar of 0.50 and 1.60 for predicting no change"}}, "known_limit": "Against 12 measured cases on GaN and SiC, ten of this method's conduction edges were within about 0.8 eV, as often high as low. MgO's was about 3 eV too low, and that of an oxide of Al and Ti 1.5 eV too high. So a change in the barrier for electrons between insulators was no better than predicting none. Where our DFT code holds a lanthanide's 4f shell in the core, it uses pslibrary's PAW files with an added f projector. That projector was set by agreement with VASP, so a repeat in VASP isn't wholly independent.", "caveats": ["The learned potential treated Pr as La. DFT has Pr with its 4f shell in the core, so the edges leave out any 4f levels.", "By our own rule, a cell is partly crystallised if its cations' strongest Bragg peak is over half a perfect crystal's. Glassy ones have 0.15 to 0.4 of it, and some lie between.", "The hybrid's gaps of these glasses can miss those of real films by about 2 eV either way. Silica's is 9.9 eV against a measured 8.9 (Afanas'ev and Stesmans, 2000), and MgO's barriers on GaN are 2.3 eV for holes and 0.1 for electrons, against a measured 1.2 and 2.8 (Supardan and colleagues, 2019)."], "quench_ps": 13.8, "partly_crystallised": false, "strongest_bragg_peak_of_the_cations": 0.165, "barriers_ev": {"electrons": 1.912, "holes": 0.865}, "r2scan_gap_at_one_k_point_ev": 2.156, "largest_force_left_ev_angstrom": 0.465, "structure_from_learned_potential": {"lattice_angstrom": [[9.567, 5.524, 0.0], [-9.567, 5.524, 0.0], [0.0, 0.0, 46.356]], "sites_fractional": [["Ga", 0.9911, 0.4935, 0.6086], ["Ga", 0.1668, 0.8303, 0.6035], ["Ga", 0.0021, 0.0016, 0.6065], ["Ga", 0.1676, 0.3439, 0.6052], ["Ga", 0.3371, 0.6717, 0.5953], ["Ga", 0.3319, 0.1735, 0.6063], ["Ga", 0.5061, 0.5023, 0.5966], ["Ga", 0.6732, 0.8405, 0.6072], ["Ga", 0.4983, 0.0047, 0.6067], ["Ga", 0.6686, 0.3419, 0.6069], ["Ga", 0.8404, 0.6703, 0.6038], ["Ga", 0.8397, 0.1694, 0.6058], ["N", 0.1633, 0.6594, 0.5911], ["N", 0.3315, 0.0036, 0.592], ["N", 0.1667, 0.1747, 0.5922], ["N", 0.3395, 0.5045, 0.5898], ["N", 0.5051, 0.8397, 0.5914], ["N", 0.5001, 0.3331, 0.5903], ["N", 0.6716, 0.672, 0.5918], ["N", 0.8364, 0.0014, 0.5911], ["N", 0.6683, 0.1718, 0.5935], ["N", 0.835, 0.5021, 0.5906], ["N", 0.0041, 0.8373, 0.5904], ["N", 0.0005, 0.3383, 0.5911], ["Ga", 0.1625, 0.6647, 0.5483], ["Ga", 0.3334, 0.0008, 0.5497], ["Ga", 0.1661, 0.1669, 0.5499], ["Ga", 0.332, 0.4979, 0.5469], ["Ga", 0.5041, 0.8375, 0.5485], ["Ga", 0.5002, 0.3305, 0.5482], ["Ga", 0.6699, 0.6701, 0.5485], ["Ga", 0.8349, 0.0011, 0.5496], ["Ga", 0.6678, 0.168, 0.5505], ["Ga", 0.8337, 0.4995, 0.5493], ["Ga", 0.0006, 0.8348, 0.5489], ["Ga", 0.9992, 0.3342, 0.5495], ["N", 0.0, 0.5, 0.5354], ["N", 0.1667, 0.8333, 0.5354], ["N", 0.0, 0.0, 0.5354], ["N", 0.1667, 0.3333, 0.5354], ["N", 0.3333, 0.6667, 0.5354], ["N", 0.3333, 0.1667, 0.5354], ["N", 0.5, 0.5, 0.5354], ["N", 0.6667, 0.8333, 0.5354], ["N", 0.5, 0.0, 0.5354], ["N", 0.6667, 0.3333, 0.5354], ["N", 0.8333, 0.6667, 0.5354], ["N", 0.8333, 0.1667, 0.5354], ["Ga", 0.0, 0.5, 0.4932], ["Ga", 0.1667, 0.8333, 0.4932], ["Ga", 0.0, 0.0, 0.4932], ["Ga", 0.1667, 0.3333, 0.4932], ["Ga", 0.3333, 0.6667, 0.4932], ["Ga", 0.3333, 0.1667, 0.4932], ["Ga", 0.5, 0.5, 0.4932], ["Ga", 0.6667, 0.8333, 0.4932], ["Ga", 0.5, 0.0, 0.4932], ["Ga", 0.6667, 0.3333, 0.4932], ["Ga", 0.8333, 0.6667, 0.4932], ["Ga", 0.8333, 0.1667, 0.4932], ["N", 0.1667, 0.6667, 0.4794], ["N", 0.3333, 1.0, 0.4794], ["N", 0.1667, 0.1667, 0.4794], ["N", 0.3333, 0.5, 0.4794], ["N", 0.5, 0.8333, 0.4794], ["N", 0.5, 0.3333, 0.4794], ["N", 0.6667, 0.6667, 0.4794], ["N", 0.8333, 1.0, 0.4794], ["N", 0.6667, 0.1667, 0.4794], ["N", 0.8333, 0.5, 0.4794], ["N", 0.0, 0.8333, 0.4794], ["N", 1.0, 0.3333, 0.4794], ["Ga", 0.1667, 0.6667, 0.4372], ["Ga", 0.3333, 1.0, 0.4372], ["Ga", 0.1667, 0.1667, 0.4372], ["Ga", 0.3333, 0.5, 0.4372], ["Ga", 0.5, 0.8333, 0.4372], ["Ga", 0.5, 0.3333, 0.4372], ["Ga", 0.6667, 0.6667, 0.4372], ["Ga", 0.8333, 1.0, 0.4372], ["Ga", 0.6667, 0.1667, 0.4372], ["Ga", 0.8333, 0.5, 0.4372], ["Ga", 0.0, 0.8333, 0.4372], ["Ga", 1.0, 0.3333, 0.4372], ["N", 0.0, 0.5, 0.4234], ["N", 0.1667, 0.8333, 0.4234], ["N", 0.0, 0.0, 0.4234], ["N", 0.1667, 0.3333, 0.4234], ["N", 0.3333, 0.6667, 0.4234], ["N", 0.3333, 0.1667, 0.4234], ["N", 0.5, 0.5, 0.4234], ["N", 0.6667, 0.8333, 0.4234], ["N", 0.5, 0.0, 0.4234], ["N", 0.6667, 0.3333, 0.4234], ["N", 0.8333, 0.6667, 0.4234], ["N", 0.8333, 0.1667, 0.4234], ["Ga", 0.0, 0.5, 0.3812], ["Ga", 0.1667, 0.8333, 0.3812], ["Ga", 0.0, 0.0, 0.3812], ["Ga", 0.1667, 0.3333, 0.3812], ["Ga", 0.3333, 0.6667, 0.3812], ["Ga", 0.3333, 0.1667, 0.3812], ["Ga", 0.5, 0.5, 0.3812], ["Ga", 0.6667, 0.8333, 0.3812], ["Ga", 0.5, 0.0, 0.3812], ["Ga", 0.6667, 0.3333, 0.3812], ["Ga", 0.8333, 0.6667, 0.3812], ["Ga", 0.8333, 0.1667, 0.3812], ["N", 0.1667, 0.6667, 0.3673], ["N", 0.3333, 1.0, 0.3673], ["N", 0.1667, 0.1667, 0.3673], ["N", 0.3333, 0.5, 0.3673], ["N", 0.5, 0.8333, 0.3673], ["N", 0.5, 0.3333, 0.3673], ["N", 0.6667, 0.6667, 0.3673], ["N", 0.8333, 1.0, 0.3673], ["N", 0.6667, 0.1667, 0.3673], ["N", 0.8333, 0.5, 0.3673], ["N", 0.0, 0.8333, 0.3673], ["N", 1.0, 0.3333, 0.3673], ["H", 0.3333, 1.0, 0.3453], ["H", 0.1667, 0.1667, 0.3453], ["H", 0.3333, 0.5, 0.3453], ["H", 0.5, 0.8333, 0.3453], ["H", 0.6667, 0.6667, 0.3453], ["H", 0.6667, 0.1667, 0.3453], ["H", 0.8333, 0.5, 0.3453], ["H", 0.0, 0.8333, 0.3453], ["H", 1.0, 0.3333, 0.3453], ["Ga", 0.0031, 0.501, 0.0024], ["Ga", 0.1757, 0.8331, 0.0038], ["Ga", 0.0024, 0.9938, 0.0001], ["Ga", 0.1695, 0.3249, 0.003], ["Ga", 0.3276, 0.6547, 0.0], ["Ga", 0.3318, 0.1617, 0.998], ["Ga", 0.5073, 0.4977, 0.0003], ["Ga", 0.6665, 0.8306, 0.9983], ["Ga", 0.5002, 0.0013, 0.9999], ["Ga", 0.6702, 0.3325, 0.0014], ["Ga", 0.8354, 0.6594, 0.9994], ["Ga", 0.8386, 0.1659, 0.9964], ["N", 0.1703, 0.6626, 0.0157], ["N", 0.3393, 0.0046, 0.0155], ["N", 0.1675, 0.1591, 0.0148], ["N", 0.3374, 0.4951, 0.0146], ["N", 0.4962, 0.8284, 0.0118], ["N", 0.4993, 0.3278, 0.0131], ["N", 0.6713, 0.6665, 0.0129], ["N", 0.8345, 0.998, 0.0122], ["N", 0.6723, 0.1641, 0.0128], ["N", 0.8351, 0.4975, 0.0157], ["N", 0.0012, 0.8268, 0.0136], ["N", 0.0028, 0.3303, 0.0131], ["Ga", 0.1674, 0.6659, 0.0571], ["Ga", 0.335, 0.002, 0.0567], ["Ga", 0.1673, 0.165, 0.0564], ["Ga", 0.3343, 0.4999, 0.0564], ["Ga", 0.4994, 0.8328, 0.0552], ["Ga", 0.4991, 0.3319, 0.0556], ["Ga", 0.6676, 0.667, 0.0556], ["Ga", 0.8335, 0.0003, 0.055], ["Ga", 0.668, 0.1662, 0.0554], ["Ga", 0.8334, 0.5002, 0.0568], ["Ga", 0.9994, 0.8323, 0.056], ["Ga", 0.9994, 0.3321, 0.0558], ["N", 0.0, 0.5, 0.0698], ["N", 0.1667, 0.8333, 0.0698], ["N", 0.0, 0.0, 0.0698], ["N", 0.1667, 0.3333, 0.0698], ["N", 0.3333, 0.6667, 0.0698], ["N", 0.3333, 0.1667, 0.0698], ["N", 0.5, 0.5, 0.0698], ["N", 0.6667, 0.8333, 0.0698], ["N", 0.5, 0.0, 0.0698], ["N", 0.6667, 0.3333, 0.0698], ["N", 0.8333, 0.6667, 0.0698], ["N", 0.8333, 0.1667, 0.0698], ["Ga", 0.0, 0.5, 0.1121], ["Ga", 0.1667, 0.8333, 0.1121], ["Ga", 0.0, 0.0, 0.1121], ["Ga", 0.1667, 0.3333, 0.1121], ["Ga", 0.3333, 0.6667, 0.1121], ["Ga", 0.3333, 0.1667, 0.1121], ["Ga", 0.5, 0.5, 0.1121], ["Ga", 0.6667, 0.8333, 0.1121], ["Ga", 0.5, 0.0, 0.1121], ["Ga", 0.6667, 0.3333, 0.1121], ["Ga", 0.8333, 0.6667, 0.1121], ["Ga", 0.8333, 0.1667, 0.1121], ["N", 0.1667, 0.6667, 0.1259], ["N", 0.3333, 1.0, 0.1259], ["N", 0.1667, 0.1667, 0.1259], ["N", 0.3333, 0.5, 0.1259], ["N", 0.5, 0.8333, 0.1259], ["N", 0.5, 0.3333, 0.1259], ["N", 0.6667, 0.6667, 0.1259], ["N", 0.8333, 1.0, 0.1259], ["N", 0.6667, 0.1667, 0.1259], ["N", 0.8333, 0.5, 0.1259], ["N", 0.0, 0.8333, 0.1259], ["N", 1.0, 0.3333, 0.1259], ["Ga", 0.1667, 0.6667, 0.1681], ["Ga", 0.3333, 1.0, 0.1681], ["Ga", 0.1667, 0.1667, 0.1681], ["Ga", 0.3333, 0.5, 0.1681], ["Ga", 0.5, 0.8333, 0.1681], ["Ga", 0.5, 0.3333, 0.1681], ["Ga", 0.6667, 0.6667, 0.1681], ["Ga", 0.8333, 1.0, 0.1681], ["Ga", 0.6667, 0.1667, 0.1681], ["Ga", 0.8333, 0.5, 0.1681], ["Ga", 0.0, 0.8333, 0.1681], ["Ga", 1.0, 0.3333, 0.1681], ["N", 0.0, 0.5, 0.1819], ["N", 0.1667, 0.8333, 0.1819], ["N", 0.0, 0.0, 0.1819], ["N", 0.1667, 0.3333, 0.1819], ["N", 0.3333, 0.6667, 0.1819], ["N", 0.3333, 0.1667, 0.1819], ["N", 0.5, 0.5, 0.1819], ["N", 0.6667, 0.8333, 0.1819], ["N", 0.5, 0.0, 0.1819], ["N", 0.6667, 0.3333, 0.1819], ["N", 0.8333, 0.6667, 0.1819], ["N", 0.8333, 0.1667, 0.1819], ["Ga", 0.0, 0.5, 0.2241], ["Ga", 0.1667, 0.8333, 0.2241], ["Ga", 0.0, 0.0, 0.2241], ["Ga", 0.1667, 0.3333, 0.2241], ["Ga", 0.3333, 0.6667, 0.2241], ["Ga", 0.3333, 0.1667, 0.2241], ["Ga", 0.5, 0.5, 0.2241], ["Ga", 0.6667, 0.8333, 0.2241], ["Ga", 0.5, 0.0, 0.2241], ["Ga", 0.6667, 0.3333, 0.2241], ["Ga", 0.8333, 0.6667, 0.2241], ["Ga", 0.8333, 0.1667, 0.2241], ["N", 0.1667, 0.6667, 0.2379], ["N", 0.3333, 1.0, 0.2379], ["N", 0.1667, 0.1667, 0.2379], ["N", 0.3333, 0.5, 0.2379], ["N", 0.5, 0.8333, 0.2379], ["N", 0.5, 0.3333, 0.2379], ["N", 0.6667, 0.6667, 0.2379], ["N", 0.8333, 1.0, 0.2379], ["N", 0.6667, 0.1667, 0.2379], ["N", 0.8333, 0.5, 0.2379], ["N", 0.0, 0.8333, 0.2379], ["N", 1.0, 0.3333, 0.2379], ["H", 0.3333, 1.0, 0.2599], ["H", 0.1667, 0.1667, 0.2599], ["H", 0.3333, 0.5, 0.2599], ["H", 0.5, 0.8333, 0.2599], ["H", 0.6667, 0.6667, 0.2599], ["H", 0.6667, 0.1667, 0.2599], ["H", 0.8333, 0.5, 0.2599], ["H", 0.0, 0.8333, 0.2599], ["H", 1.0, 0.3333, 0.2599], ["O", 0.2919, 0.849, 0.713], ["O", 0.6682, 0.4023, 0.6437], ["O", 0.3543, 0.5431, 0.7517], ["O", 0.1575, 0.1173, 0.7577], ["O", 0.0235, 0.0025, 0.9607], ["Be", 0.8168, 0.5195, 0.6565], ["O", 0.9015, 0.7846, 0.8486], ["O", 0.188, 0.408, 0.6424], ["O", 0.2105, 0.4524, 0.8904], ["O", 0.6978, 0.362, 0.9625], ["O", 0.2231, 0.1282, 0.7017], ["Be", 0.2945, 0.3784, 0.8797], ["O", 0.3434, 0.2026, 0.6453], ["O", 0.5642, 0.9535, 0.8077], ["Be", 0.2128, 0.2091, 0.729], ["O", 0.7026, 0.3467, 0.7473], ["Pr", 0.5227, 0.8527, 0.7374], ["Be", 0.5007, 0.6248, 0.6966], ["Be", 0.3281, 0.9924, 0.9508], ["O", 0.4682, 0.692, 0.849], ["Be", 0.8908, 0.5045, 0.8859], ["O", 0.8968, 0.6831, 0.7715], ["O", 0.6052, 0.3442, 0.8329], ["O", 0.3058, 0.5945, 0.9598], ["O", 0.8032, 0.9262, 0.8211], ["O", 0.7527, 0.5161, 0.8754], ["Pr", 0.0512, 0.7526, 0.9329], ["O", 0.69, 0.7964, 0.7596], ["Be", 0.3592, 0.1666, 0.8091], ["Pr", 0.1882, 0.3236, 0.7855], ["O", 0.9017, 0.1462, 0.7791], ["O", 0.48, 0.9921, 0.6456], ["Pr", 0.061, 0.3778, 0.9326], ["Be", 0.847, 0.4835, 0.9522], ["O", 0.9277, 0.0199, 0.8739], ["Pr", 0.3417, 0.0723, 0.8795], ["Pr", 0.0513, 0.686, 0.725], ["O", 0.1586, 0.862, 0.7673], ["O", 0.0376, 0.8117, 0.687], ["Be", 0.6581, 0.2304, 0.7214], ["O", 0.8689, 0.0357, 0.6991], ["O", 0.9531, 0.4925, 0.6478], ["O", 0.6839, 0.8474, 0.6458], ["Pr", 0.6312, 0.9577, 0.8578], ["Pr", 0.8464, 0.9645, 0.926], ["O", 0.2246, 0.8432, 0.9662], ["O", 0.6127, 0.541, 0.8004], ["O", 0.1004, 0.5199, 0.7636], ["Pr", 0.5522, 0.7237, 0.802], ["Pr", 0.6655, 0.2005, 0.9283], ["Be", 0.5221, 0.4018, 0.8166], ["Be", 0.8901, 0.9164, 0.8478], ["Be", 0.8971, 0.3338, 0.8356], ["Be", 0.0183, 0.741, 0.6573], ["O", 0.1632, 0.4827, 0.8167], ["Pr", 0.9305, 0.9449, 0.774], ["O", 0.3616, 0.749, 0.7756], ["O", 0.8205, 0.1729, 0.8336], ["O", 0.3878, 0.9061, 0.8582], ["Be", 0.8967, 0.1053, 0.816], ["O", 0.8934, 0.4022, 0.8053], ["O", 0.4904, 0.0208, 0.9598], ["Be", 0.1779, 0.1474, 0.8369], ["O", 0.8359, 0.5301, 0.6909], ["O", 0.2103, 0.2178, 0.8677], ["O", 0.8671, 0.4469, 0.9182], ["Be", 0.6282, 0.3676, 0.8663], ["O", 0.4364, 0.1187, 0.7887], ["O", 0.2044, 0.3194, 0.9627], ["O", 0.0243, 0.6753, 0.8834], ["Be", 0.264, 0.6031, 0.7632], ["Be", 0.1602, 0.1456, 0.9487], ["Be", 0.3205, 0.4324, 0.7263], ["O", 0.8688, 0.1697, 0.6443], ["O", 0.8583, 0.1833, 0.9556], ["Be", 0.4935, 0.6219, 0.8756], ["O", 0.4549, 0.4664, 0.8795], ["Pr", 0.8305, 0.5705, 0.8245], ["O", 0.3959, 0.3375, 0.7344], ["O", 0.9374, 0.4314, 0.8615], ["O", 0.0002, 0.5181, 0.963], ["Pr", 0.286, 0.9889, 0.6721], ["O", 0.3006, 0.9363, 0.9177], ["O", 0.1598, 0.7867, 0.6422], ["O", 0.8367, 0.6305, 0.9594], ["O", 0.0579, 0.1324, 0.8178], ["O", 0.3654, 0.3085, 0.8099], ["O", 0.0194, 0.994, 0.6455], ["Pr", 0.8199, 0.8173, 0.6798], ["Pr", 0.1869, 0.5998, 0.8585], ["Pr", 0.6834, 0.1869, 0.79], ["O", 0.5145, 0.1741, 0.7024], ["Pr", 0.65, 0.5239, 0.7496], ["O", 0.5718, 0.7187, 0.9015], ["Be", 0.0706, 0.1352, 0.8854], ["O", 0.3587, 0.4875, 0.6928], ["O", 0.0913, 0.1629, 0.9179], ["Be", 0.0582, 0.5162, 0.7979], ["Pr", 0.3394, 0.0686, 0.7424], ["O", 0.6561, 0.8329, 0.9587], ["O", 0.6256, 0.6055, 0.7025], ["Pr", 0.9363, 0.2922, 0.7366], ["O", 0.4948, 0.759, 0.6928], ["Be", 0.3394, 0.4714, 0.9598], ["Be", 0.0461, 0.7396, 0.7838], ["Pr", 0.6461, 0.5673, 0.9204], ["Pr", 0.3221, 0.8862, 0.8097], ["O", 0.6449, 0.0921, 0.7391], ["Be", 0.9136, 0.7299, 0.8787], ["O", 0.0581, 0.4972, 0.701], ["O", 0.2998, 0.1253, 0.9578], ["Pr", 0.4643, 0.8113, 0.9332], ["O", 0.4871, 0.4965, 0.9601], ["O", 0.2524, 0.0586, 0.8305], ["O", 0.0807, 0.6732, 0.8099], ["O", 0.1499, 0.3086, 0.7259], ["O", 0.5633, 0.2459, 0.8879], ["O", 0.6547, 0.0045, 0.907], ["Be", 0.9032, 0.4339, 0.6853], ["Pr", 0.4984, 0.3554, 0.6818], ["Pr", 0.6827, 0.0526, 0.6735], ["Pr", 0.0764, 0.1915, 0.672], ["Pr", 0.2458, 0.5997, 0.6718], ["O", 0.868, 0.6776, 0.6432], ["O", 0.7988, 0.2779, 0.698], ["O", 0.871, 0.7703, 0.9078]]}, "structure_after_r2scan": {"lattice_angstrom": [[9.567, 5.524, 0.0], [-9.567, 5.524, 0.0], [0.0, 0.0, 46.356]], "sites_fractional": [["Ga", 0.9912, 0.4951, 0.6087], ["Ga", 0.1675, 0.8321, 0.6045], ["Ga", 0.0007, 0.9987, 0.6065], ["Ga", 0.1688, 0.346, 0.6052], ["Ga", 0.3372, 0.6714, 0.5968], ["Ga", 0.3319, 0.1732, 0.6086], ["Ga", 0.5063, 0.5012, 0.5981], ["Ga", 0.6744, 0.8409, 0.6063], ["Ga", 0.4983, 0.0055, 0.6076], ["Ga", 0.6693, 0.3411, 0.6059], ["Ga", 0.8398, 0.6703, 0.6045], ["Ga", 0.8419, 0.1694, 0.6064], ["N", 0.1645, 0.6615, 0.5915], ["N", 0.332, 0.0049, 0.5926], ["N", 0.1672, 0.1744, 0.593], ["N", 0.3409, 0.5054, 0.5898], ["N", 0.5045, 0.84, 0.5918], ["N", 0.498, 0.3311, 0.5907], ["N", 0.6712, 0.6708, 0.5917], ["N", 0.838, 0.0023, 0.5907], ["N", 0.6697, 0.1711, 0.5935], ["N", 0.8354, 0.5034, 0.5904], ["N", 0.0039, 0.8359, 0.5905], ["N", 0.0011, 0.3396, 0.5911], ["Ga", 0.1629, 0.665, 0.5488], ["Ga", 0.3334, 0.0013, 0.5503], ["Ga", 0.1665, 0.167, 0.5506], ["Ga", 0.3326, 0.4985, 0.5473], ["Ga", 0.5035, 0.8373, 0.5489], ["Ga", 0.4994, 0.3302, 0.5487], ["Ga", 0.6696, 0.6694, 0.5488], ["Ga", 0.8353, 0.0014, 0.5495], ["Ga", 0.6679, 0.1676, 0.5507], ["Ga", 0.8339, 0.5002, 0.5493], ["Ga", 0.0006, 0.8345, 0.5491], ["Ga", 0.9991, 0.3341, 0.5497], ["N", 0.0, 0.5, 0.5354], ["N", 0.1667, 0.8333, 0.5354], ["N", 0.0, 0.0, 0.5354], ["N", 0.1667, 0.3333, 0.5354], ["N", 0.3333, 0.6667, 0.5354], ["N", 0.3333, 0.1667, 0.5354], ["N", 0.5, 0.5, 0.5354], ["N", 0.6667, 0.8333, 0.5354], ["N", 0.5, 0.0, 0.5354], ["N", 0.6667, 0.3333, 0.5354], ["N", 0.8333, 0.6667, 0.5354], ["N", 0.8333, 0.1667, 0.5354], ["Ga", 0.0, 0.5, 0.4932], ["Ga", 0.1667, 0.8333, 0.4932], ["Ga", 0.0, 0.0, 0.4932], ["Ga", 0.1667, 0.3333, 0.4932], ["Ga", 0.3333, 0.6667, 0.4932], ["Ga", 0.3333, 0.1667, 0.4932], ["Ga", 0.5, 0.5, 0.4932], ["Ga", 0.6667, 0.8333, 0.4932], ["Ga", 0.5, 0.0, 0.4932], ["Ga", 0.6667, 0.3333, 0.4932], ["Ga", 0.8333, 0.6667, 0.4932], ["Ga", 0.8333, 0.1667, 0.4932], ["N", 0.1667, 0.6667, 0.4794], ["N", 0.3333, 1.0, 0.4794], ["N", 0.1667, 0.1667, 0.4794], ["N", 0.3333, 0.5, 0.4794], ["N", 0.5, 0.8333, 0.4794], ["N", 0.5, 0.3333, 0.4794], ["N", 0.6667, 0.6667, 0.4794], ["N", 0.8333, 1.0, 0.4794], ["N", 0.6667, 0.1667, 0.4794], ["N", 0.8333, 0.5, 0.4794], ["N", 0.0, 0.8333, 0.4794], ["N", 1.0, 0.3333, 0.4794], ["Ga", 0.1667, 0.6667, 0.4372], ["Ga", 0.3333, 1.0, 0.4372], ["Ga", 0.1667, 0.1667, 0.4372], ["Ga", 0.3333, 0.5, 0.4372], ["Ga", 0.5, 0.8333, 0.4372], ["Ga", 0.5, 0.3333, 0.4372], ["Ga", 0.6667, 0.6667, 0.4372], ["Ga", 0.8333, 1.0, 0.4372], ["Ga", 0.6667, 0.1667, 0.4372], ["Ga", 0.8333, 0.5, 0.4372], ["Ga", 0.0, 0.8333, 0.4372], ["Ga", 1.0, 0.3333, 0.4372], ["N", 0.0, 0.5, 0.4234], ["N", 0.1667, 0.8333, 0.4234], ["N", 0.0, 0.0, 0.4234], ["N", 0.1667, 0.3333, 0.4234], ["N", 0.3333, 0.6667, 0.4234], ["N", 0.3333, 0.1667, 0.4234], ["N", 0.5, 0.5, 0.4234], ["N", 0.6667, 0.8333, 0.4234], ["N", 0.5, 0.0, 0.4234], ["N", 0.6667, 0.3333, 0.4234], ["N", 0.8333, 0.6667, 0.4234], ["N", 0.8333, 0.1667, 0.4234], ["Ga", 0.0, 0.5, 0.3812], ["Ga", 0.1667, 0.8333, 0.3812], ["Ga", 0.0, 0.0, 0.3812], ["Ga", 0.1667, 0.3333, 0.3812], ["Ga", 0.3333, 0.6667, 0.3812], ["Ga", 0.3333, 0.1667, 0.3812], ["Ga", 0.5, 0.5, 0.3812], ["Ga", 0.6667, 0.8333, 0.3812], ["Ga", 0.5, 0.0, 0.3812], ["Ga", 0.6667, 0.3333, 0.3812], ["Ga", 0.8333, 0.6667, 0.3812], ["Ga", 0.8333, 0.1667, 0.3812], ["N", 0.1667, 0.6667, 0.3673], ["N", 0.3333, 1.0, 0.3673], ["N", 0.1667, 0.1667, 0.3673], ["N", 0.3333, 0.5, 0.3673], ["N", 0.5, 0.8333, 0.3673], ["N", 0.5, 0.3333, 0.3673], ["N", 0.6667, 0.6667, 0.3673], ["N", 0.8333, 1.0, 0.3673], ["N", 0.6667, 0.1667, 0.3673], ["N", 0.8333, 0.5, 0.3673], ["N", 0.0, 0.8333, 0.3673], ["N", 1.0, 0.3333, 0.3673], ["H", 0.3333, 1.0, 0.3453], ["H", 0.1667, 0.1667, 0.3453], ["H", 0.3333, 0.5, 0.3453], ["H", 0.5, 0.8333, 0.3453], ["H", 0.6667, 0.6667, 0.3453], ["H", 0.6667, 0.1667, 0.3453], ["H", 0.8333, 0.5, 0.3453], ["H", 0.0, 0.8333, 0.3453], ["H", 1.0, 0.3333, 0.3453], ["Ga", 0.0003, 0.5025, 0.0018], ["Ga", 0.1738, 0.8326, 0.0033], ["Ga", 0.999, 0.9928, 0.9996], ["Ga", 0.166, 0.3253, 0.0031], ["Ga", 0.3253, 0.6554, 0.9996], ["Ga", 0.3284, 0.1616, 0.9983], ["Ga", 0.5033, 0.4963, 0.0005], ["Ga", 0.6632, 0.8291, 0.9971], ["Ga", 0.498, 0.0026, 0.9999], ["Ga", 0.6682, 0.3317, 0.0018], ["Ga", 0.8315, 0.6575, 0.9989], ["Ga", 0.8353, 0.166, 0.9961], ["N", 0.1685, 0.6627, 0.0156], ["N", 0.3367, 0.0043, 0.0156], ["N", 0.1637, 0.1588, 0.0148], ["N", 0.3346, 0.4957, 0.0147], ["N", 0.4949, 0.829, 0.0114], ["N", 0.4969, 0.3274, 0.0133], ["N", 0.6684, 0.666, 0.0127], ["N", 0.8311, 0.997, 0.0118], ["N", 0.6702, 0.1633, 0.0132], ["N", 0.8332, 0.4981, 0.0159], ["N", 0.9988, 0.826, 0.0132], ["N", 0.9996, 0.3311, 0.0129], ["Ga", 0.1672, 0.6659, 0.0568], ["Ga", 0.3347, 0.0018, 0.0566], ["Ga", 0.1667, 0.1649, 0.0563], ["Ga", 0.3339, 0.5001, 0.0564], ["Ga", 0.4992, 0.8328, 0.0548], ["Ga", 0.4988, 0.3319, 0.0556], ["Ga", 0.6675, 0.6672, 0.0553], ["Ga", 0.8328, 0.0001, 0.0546], ["Ga", 0.6678, 0.166, 0.0554], ["Ga", 0.8334, 0.5005, 0.0568], ["Ga", 0.9991, 0.8321, 0.0556], ["Ga", 0.9988, 0.3323, 0.0556], ["N", 0.0, 0.5, 0.0698], ["N", 0.1667, 0.8333, 0.0698], ["N", 0.0, 0.0, 0.0698], ["N", 0.1667, 0.3333, 0.0698], ["N", 0.3333, 0.6667, 0.0698], ["N", 0.3333, 0.1667, 0.0698], ["N", 0.5, 0.5, 0.0698], ["N", 0.6667, 0.8333, 0.0698], ["N", 0.5, 0.0, 0.0698], ["N", 0.6667, 0.3333, 0.0698], ["N", 0.8333, 0.6667, 0.0698], ["N", 0.8333, 0.1667, 0.0698], ["Ga", 0.0, 0.5, 0.1121], ["Ga", 0.1667, 0.8333, 0.1121], ["Ga", 0.0, 0.0, 0.1121], ["Ga", 0.1667, 0.3333, 0.1121], ["Ga", 0.3333, 0.6667, 0.1121], ["Ga", 0.3333, 0.1667, 0.1121], ["Ga", 0.5, 0.5, 0.1121], ["Ga", 0.6667, 0.8333, 0.1121], ["Ga", 0.5, 0.0, 0.1121], ["Ga", 0.6667, 0.3333, 0.1121], ["Ga", 0.8333, 0.6667, 0.1121], ["Ga", 0.8333, 0.1667, 0.1121], ["N", 0.1667, 0.6667, 0.1259], ["N", 0.3333, 1.0, 0.1259], ["N", 0.1667, 0.1667, 0.1259], ["N", 0.3333, 0.5, 0.1259], ["N", 0.5, 0.8333, 0.1259], ["N", 0.5, 0.3333, 0.1259], ["N", 0.6667, 0.6667, 0.1259], ["N", 0.8333, 1.0, 0.1259], ["N", 0.6667, 0.1667, 0.1259], ["N", 0.8333, 0.5, 0.1259], ["N", 0.0, 0.8333, 0.1259], ["N", 1.0, 0.3333, 0.1259], ["Ga", 0.1667, 0.6667, 0.1681], ["Ga", 0.3333, 1.0, 0.1681], ["Ga", 0.1667, 0.1667, 0.1681], ["Ga", 0.3333, 0.5, 0.1681], ["Ga", 0.5, 0.8333, 0.1681], ["Ga", 0.5, 0.3333, 0.1681], ["Ga", 0.6667, 0.6667, 0.1681], ["Ga", 0.8333, 1.0, 0.1681], ["Ga", 0.6667, 0.1667, 0.1681], ["Ga", 0.8333, 0.5, 0.1681], ["Ga", 0.0, 0.8333, 0.1681], ["Ga", 1.0, 0.3333, 0.1681], ["N", 0.0, 0.5, 0.1819], ["N", 0.1667, 0.8333, 0.1819], ["N", 0.0, 0.0, 0.1819], ["N", 0.1667, 0.3333, 0.1819], ["N", 0.3333, 0.6667, 0.1819], ["N", 0.3333, 0.1667, 0.1819], ["N", 0.5, 0.5, 0.1819], ["N", 0.6667, 0.8333, 0.1819], ["N", 0.5, 0.0, 0.1819], ["N", 0.6667, 0.3333, 0.1819], ["N", 0.8333, 0.6667, 0.1819], ["N", 0.8333, 0.1667, 0.1819], ["Ga", 0.0, 0.5, 0.2241], ["Ga", 0.1667, 0.8333, 0.2241], ["Ga", 0.0, 0.0, 0.2241], ["Ga", 0.1667, 0.3333, 0.2241], ["Ga", 0.3333, 0.6667, 0.2241], ["Ga", 0.3333, 0.1667, 0.2241], ["Ga", 0.5, 0.5, 0.2241], ["Ga", 0.6667, 0.8333, 0.2241], ["Ga", 0.5, 0.0, 0.2241], ["Ga", 0.6667, 0.3333, 0.2241], ["Ga", 0.8333, 0.6667, 0.2241], ["Ga", 0.8333, 0.1667, 0.2241], ["N", 0.1667, 0.6667, 0.2379], ["N", 0.3333, 1.0, 0.2379], ["N", 0.1667, 0.1667, 0.2379], ["N", 0.3333, 0.5, 0.2379], ["N", 0.5, 0.8333, 0.2379], ["N", 0.5, 0.3333, 0.2379], ["N", 0.6667, 0.6667, 0.2379], ["N", 0.8333, 1.0, 0.2379], ["N", 0.6667, 0.1667, 0.2379], ["N", 0.8333, 0.5, 0.2379], ["N", 0.0, 0.8333, 0.2379], ["N", 1.0, 0.3333, 0.2379], ["H", 0.3333, 1.0, 0.2599], ["H", 0.1667, 0.1667, 0.2599], ["H", 0.3333, 0.5, 0.2599], ["H", 0.5, 0.8333, 0.2599], ["H", 0.6667, 0.6667, 0.2599], ["H", 0.6667, 0.1667, 0.2599], ["H", 0.8333, 0.5, 0.2599], ["H", 0.0, 0.8333, 0.2599], ["H", 1.0, 0.3333, 0.2599], ["O", 0.2771, 0.7881, 0.707], ["O", 0.6695, 0.4055, 0.6421], ["O", 0.3256, 0.5087, 0.7583], ["O", 0.1205, 0.1028, 0.7579], ["O", 0.0155, 0.9978, 0.96], ["Be", 0.8173, 0.5217, 0.6559], ["O", 0.893, 0.7751, 0.85], ["O", 0.1935, 0.4081, 0.6425], ["O", 0.2006, 0.4525, 0.89], ["O", 0.6984, 0.3577, 0.9635], ["O", 0.2009, 0.1042, 0.7041], ["Be", 0.2847, 0.3752, 0.8806], ["O", 0.3391, 0.2006, 0.648], ["O", 0.5448, 0.928, 0.8047], ["Be", 0.1335, 0.1529, 0.7269], ["O", 0.6542, 0.3199, 0.7469], ["Pr", 0.4928, 0.8503, 0.7372], ["Be", 0.5184, 0.6468, 0.6975], ["Be", 0.3217, 0.9951, 0.9507], ["O", 0.4362, 0.6701, 0.8469], ["Be", 0.874, 0.4983, 0.8874], ["O", 0.889, 0.6881, 0.7708], ["O", 0.5683, 0.3533, 0.8381], ["O", 0.3039, 0.5982, 0.9593], ["O", 0.7899, 0.9205, 0.8254], ["O", 0.7417, 0.5305, 0.879], ["Pr", 0.0401, 0.7675, 0.9335], ["O", 0.6639, 0.7846, 0.7598], ["Be", 0.3561, 0.166, 0.8112], ["Pr", 0.148, 0.3046, 0.786], ["O", 0.89, 0.1458, 0.776], ["O", 0.4827, 0.998, 0.6465], ["Pr", 0.0539, 0.3815, 0.9329], ["Be", 0.8413, 0.4803, 0.9516], ["O", 0.9258, 0.0185, 0.875], ["Pr", 0.341, 0.0762, 0.8781], ["Pr", 0.0498, 0.681, 0.7277], ["O", 0.1563, 0.8576, 0.7669], ["O", 0.0297, 0.8018, 0.689], ["Be", 0.6396, 0.2116, 0.7218], ["O", 0.8962, 0.059, 0.7004], ["O", 0.9536, 0.4958, 0.6475], ["O", 0.6909, 0.8502, 0.6446], ["Pr", 0.6003, 0.9244, 0.8573], ["Pr", 0.8386, 0.9774, 0.9254], ["O", 0.2218, 0.8435, 0.9657], ["O", 0.6022, 0.537, 0.7992], ["O", 0.0729, 0.4953, 0.7638], ["Pr", 0.502, 0.6871, 0.7983], ["Pr", 0.6527, 0.2034, 0.9271], ["Be", 0.5015, 0.3997, 0.8149], ["Be", 0.8794, 0.9045, 0.8508], ["Be", 0.8751, 0.3285, 0.835], ["Be", 0.0164, 0.7484, 0.6579], ["O", 0.1187, 0.4565, 0.8182], ["Pr", 0.8945, 0.9318, 0.7778], ["O", 0.3296, 0.7266, 0.7741], ["O", 0.8024, 0.1658, 0.8348], ["O", 0.3744, 0.8995, 0.8573], ["Be", 0.8832, 0.0917, 0.8251], ["O", 0.8598, 0.3912, 0.8048], ["O", 0.4863, 0.0251, 0.96], ["Be", 0.161, 0.1372, 0.8382], ["O", 0.8092, 0.5129, 0.6904], ["O", 0.2046, 0.2153, 0.8684], ["O", 0.8568, 0.4286, 0.9182], ["Be", 0.5904, 0.3906, 0.871], ["O", 0.4379, 0.1158, 0.7923], ["O", 0.1963, 0.3215, 0.963], ["O", 0.008, 0.6657, 0.8875], ["Be", 0.2349, 0.5777, 0.7637], ["Be", 0.1518, 0.1449, 0.9487], ["Be", 0.3179, 0.4283, 0.7274], ["O", 0.8746, 0.1665, 0.6445], ["O", 0.8528, 0.181, 0.9555], ["Be", 0.4671, 0.6129, 0.8748], ["O", 0.4478, 0.4643, 0.8811], ["Pr", 0.8058, 0.558, 0.826], ["O", 0.4245, 0.3652, 0.7312], ["O", 0.9087, 0.4321, 0.86], ["O", 0.9976, 0.5244, 0.9626], ["Pr", 0.2824, 0.9808, 0.6762], ["O", 0.2941, 0.9428, 0.9176], ["O", 0.1585, 0.7915, 0.6432], ["O", 0.8269, 0.6262, 0.9589], ["O", 0.0389, 0.1238, 0.8204], ["O", 0.3513, 0.2995, 0.8038], ["O", 0.019, 0.9835, 0.6453], ["Pr", 0.8196, 0.8233, 0.6807], ["Pr", 0.1602, 0.5924, 0.8582], ["Pr", 0.6807, 0.1654, 0.7882], ["O", 0.4873, 0.1481, 0.7043], ["Pr", 0.6543, 0.5341, 0.749], ["O", 0.5458, 0.7245, 0.8986], ["Be", 0.0664, 0.1364, 0.8864], ["O", 0.3636, 0.5303, 0.6984], ["O", 0.0836, 0.1684, 0.9186], ["Be", 0.0274, 0.5007, 0.7975], ["Pr", 0.3567, 0.1413, 0.7473], ["O", 0.6477, 0.8235, 0.9571], ["O", 0.6313, 0.6062, 0.7004], ["Pr", 0.9232, 0.2585, 0.7306], ["O", 0.5669, 0.8036, 0.6958], ["Be", 0.3318, 0.4716, 0.9598], ["Be", 0.0364, 0.7423, 0.7843], ["Pr", 0.6341, 0.5885, 0.9219], ["Pr", 0.3099, 0.8817, 0.8078], ["O", 0.6475, 0.0834, 0.7377], ["Be", 0.8839, 0.7096, 0.8806], ["O", 0.0283, 0.4798, 0.7023], ["O", 0.2906, 0.1247, 0.9587], ["Pr", 0.4529, 0.8196, 0.933], ["O", 0.4782, 0.4929, 0.9608], ["O", 0.2416, 0.0574, 0.8309], ["O", 0.0606, 0.6641, 0.8097], ["O", 0.1497, 0.2997, 0.722], ["O", 0.5411, 0.2672, 0.8932], ["O", 0.644, 0.0075, 0.9058], ["Be", 0.8783, 0.4207, 0.6873], ["Pr", 0.5249, 0.3611, 0.6831], ["Pr", 0.681, 0.041, 0.6735], ["Pr", 0.0939, 0.1913, 0.6688], ["Pr", 0.2182, 0.5914, 0.674], ["O", 0.8659, 0.6798, 0.644], ["O", 0.7696, 0.2645, 0.6968], ["O", 0.8554, 0.7776, 0.9086]]}, "definitions": "The barrier for holes is the channel's valence edge less the insulator's, and that for electrons is the insulator's conduction edge less the channel's. By our own rule, the glass's valence edge passes over one filled level for every 20 anions, which in oxides usually puts it 0.2 to 0.7 eV under the highest, and with nitrogen can put it further. Its conduction edge passes over up to as many empty levels that are spread over fewer than ten atoms.", "run_times": ["r²SCAN and HSE06 on the channel's crystal in our DFT code (4 atoms): 11 s on 16 vCPUs (Intel Xeon).", "melt, quench and vibrations of the glass with PET-MAD, 6 runs (108 atoms): 1,600 to 2,698 s each on 4 vCPUs (AMD EPYC).", "r²SCAN relaxation of the glass in our DFT code, 6 runs (108 atoms): 219 to 462 s each on 16 vCPUs (Intel Xeon).", "levels of the glass in our DFT code, once with HSE06 and twice with dielectric-dependent PBE0, 6 runs (108 atoms): 269 to 442 s each on 16 vCPUs (Intel Xeon).", "melt and quench of the insulator on the channel with PET-MAD, 10 runs (294 atoms): 1,311 to 3,150 s each on 16 vCPUs (AMD EPYC).", "r²SCAN relaxation of the stack in our DFT code, 10 runs (384 atoms): 523 to 1,218 s each on 16 vCPUs (Intel Xeon)."]}